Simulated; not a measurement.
{"formula": "Ac2In(SH)S4", "space_group": "Cmc2_1", "property": "effective masses", "method": {"name": "r²SCAN without spin–orbit coupling or phonons, as the bare bands' conductivity masses, averaged over each edge's carriers at 300 K", "program": "The DFT code and BoltzTraP2 26.3.1", "known_error": "In our tests against HSE06 with spin–orbit coupling, r²SCAN's mean masses were 8% off for the electrons of 12 semiconductors and 13% off for the holes of nine, which were mostly too light."}, "notes": ["A carrier's mass is the harmonic mean over directions.", "The distance to the next band is the least at one k-point, among the states within 0.1 eV of the edge.", "The remaining notes are on the crystal's structure and ground state.", "The gap in r²SCAN is typically 20 to 30% too narrow, by our tests."], "values": {"electron_mass_mₑ": 0.34, "electron_masses_by_direction_mₑ": {"along a": 0.25, "along c": 0.32, "along b": 0.58}, "electron_density_of_states_mass_mₑ": 0.34, "effective_density_of_conduction_states_at_300_K_per_cm3": 5e+18, "conduction_bottom_at": "Γ", "distance_to_the_next_conduction_band_eV": 0.59, "hole_mass_mₑ": 1.3, "hole_masses_by_direction_mₑ": {"along c": 0.78, "along b": 1.9, "along a": 2.0}, "hole_density_of_states_mass_mₑ": 1.3, "effective_density_of_valence_states_at_300_K_per_cm3": 3.9e+19, "valence_top_at": "Γ", "distance_to_the_next_valence_band_eV": 0.11}, "structure": {"cell": {"a": 4.3, "b": 16.881, "c": 11.746}, "sites": [["In", "4a", 0, 0.095, 0], ["Ac", "4a", 0, 0.3666, 0.2102], ["Ac", "4a", 0, 0.3855, 0.8134], ["H", "4a", 0, 0.2288, 0.5103], ["S", "4a", 0, 0.0144, 0.8009], ["S", "4a", 0, 0.1492, 0.5141], ["S", "4a", 0, 0.1883, 0.1714], ["S", "4a", 0, 0.2062, 0.8576], ["S", "4a", 0, 0.4757, 0.5591]], "relaxed_in": "r²SCAN", "starting_structure": "a calculated one from the Alexandria database"}, "ground_state": {"method": "r²SCAN", "program": "dft", "energy_above_hull_meV_per_atom": 0, "magnetic_order": "none"}, "run_times": {"this_property": ["r²SCAN single point with band energies, 6 runs (18 atoms, 24 k-points): from 15 s (bands at 28 k-points) to 2.1 min (bands at 320 k-points) on 16 vCPUs, summing to 5.6 min.", "BoltzTraP2, band interpolation and Boltzmann transport (18 atoms, 5 bands, 430 irreducible k-points): 18 s on 4 vCPUs (Intel Xeon).", "Together these used 91 vCPU-minutes."]}}